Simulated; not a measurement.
{"material": "amorphous B₇₃H₂₇ at 1.311 g/cm³", "family": "covalent amorphous films", "design": {"base": "B", "second": "H", "second_percent": 27, "third": null, "third_percent": 0, "fourth": null, "fourth_percent": 0, "packing": 62}, "nominal_atomic_percent": {"B": 73.0, "H": 27.0}, "method": "One cell of this glass, which learned potentials quenched from the melt and DFT then relaxed. One cell's values scatter about the glass's. Springs hindered gas molecules from forming while it was hot, and where there is Si they also hinder any O from bonding to C or H. The density is an input. So fast a quench leaves far more dangling bonds than a real film has, and the composition may really crystallise or unmix. VASP then calculated the cells in r²SCAN+rVV10 at one k-point, without spin. A cell counts as relaxed if no force is over 0.15 eV/Å. A learned potential proposes how the ions follow a strain or a field, and directions in which it slides are pinned. That can leave one cell's modulus a fifth too high. The moduli are Voigt's averages, an upper bound. Neighbours are counted within 0.4 Å of the sum of their covalent radii but not across four-membered rings, and their means are over the atoms other than hydrogen. The mean bond length averages each kind of bond's median, and leaves out bonds to hydrogen. The formation energy is from the elements' crystals and molecules, whose runs had their own cutoff and k-meshes, with no correction. The electrons' responses are plain r²SCAN's. The spectrum is of independent electrons on a finer mesh, with the empty bands raised by HSE06's shift. The index is at 633 nm, from ε∞ in a finite field, with that spectrum's dispersion. A defect's absorption can pull a cell's index below √ε∞.", "check_against_measurements": {"summary": "Against measurements on deposited films, at their measured densities, this method's mean error, and its root-mean-square error in a change, were: Young's modulus 15% high and 31% (9 cases, and 4 with no value); index 31% high and 76% (10 cases, and 7 with no value); dielectric constant κ 4% low and 23% (13 cases, and 1 with no value). Over amorphous materials of all sorts, they were 1% high and 2% for 50 bond lengths, and 1% high and 13% for 53 coordination numbers. The index did no better than predicting no change. No formation energy or thermal conductivity was compared.", "properties": {"Young's modulus": {"bar": "missed, with an error in a change of 31%, against a bar of 22% and 143% for predicting no change", "least_change_taken_as_resolved": "37%"}, "dielectric constant κ": {"bar": "missed, with an error in a change of 23%, against a bar of 15% and 40% for predicting no change", "least_change_taken_as_resolved": "27%"}, "mean bond length": {"bar": "missed, with an error in a change of 2.7% among films, against a bar of 2% and 22% for predicting no change", "least_change_taken_as_resolved": "4%"}, "mean coordination number": {"bar": "missed, with an error in a change of 13% (15% among films), against a bar of 10% and 69% for predicting no change", "least_change_taken_as_resolved": "17%"}}, "failed": {"refractive index": "an error in a change of 76%, against a bar of 3.5% and 18% for predicting no change"}}, "atoms_in_the_cell": {"B": 89, "H": 33}, "density_g_per_cm3": 1.311, "youngs_modulus_gpa": 60.497, "mean_coordination": 5.876, "mean_bond_length_angstrom": 1.789, "formation_energy_ev_per_atom": 0.116, "pressure_gpa": -1.588, "bulk_modulus_gpa": 31.14, "shear_modulus_gpa": 25.717, "hse06_gap_between_levels_at_gamma_ev": 1.216, "failures": ["It gave no response to a field. Its ε∞ was very uneven or far too large, as a level in the gap can make it, and is left out."], "structure_from_the_learned_potential": {"cubic_cell_side_angstrom": 10.803, "positions_angstrom": {"B": [[3.04, 1.607, 9.641], [5.493, 0.793, 3.713], [7.699, 4.853, 1.696], [0.892, 5.421, 9.478], [6.972, 2.195, 0.44], [4.384, 0.588, 10.251], [7.076, 0.561, 3.025], [2.632, 5.95, 6.56], [4.354, 1.124, 8.584], [4.015, 8.469, 0.393], [4.871, 6.924, 0.353], [3.351, 9.326, 8.295], [2.387, 4.61, 9.121], [2.367, 8.386, 1.086], [8.046, 5.264, 6.555], [5.588, 0.218, 2.146], [2.466, 6.347, 9.455], [7.26, 5.158, 3.501], [2.481, 4.336, 7.297], [3.681, 3.74, 8.377], [9.724, 3.889, 3.658], [1.596, 9.654, 0.225], [0.917, 4.21, 8.17], [2.527, 7.889, 2.802], [7.352, 2.357, 3.292], [3.254, 3.998, 1.012], [5.656, 3.769, 5.463], [2.726, 0.168, 10.514], [3.974, 10.62, 2.7], [4.574, 3.971, 0.189], [5.218, 8.151, 1.632], [6.985, 0.429, 1.113], [1.071, 0.507, 0.15], [1.089, 6.803, 6.933], [6.411, 3.758, 2.575], [4.886, 6.51, 2.087], [0.024, 5.68, 7.962], [2.115, 9.783, 9.341], [5.181, 3.023, 1.522], [3.558, 5.616, 8.12], [6.075, 5.72, 2.725], [3.47, 2.426, 5.117], [6.03, 6.246, 9.985], [4.724, 2.43, 6.141], [7.998, 6.823, 7.548], [8.304, 4.718, 9.43], [8.352, 4.634, 4.765], [6.465, 6.986, 8.467], [7.933, 6.487, 9.461], [3.786, 1.105, 3.711], [4.599, 1.632, 2.338], [2.684, 1.302, 7.893], [9.293, 4.061, 1.935], [3.662, 5.758, 1.134], [7.3, 5.132, 10.751], [9.074, 5.523, 8.068], [7.765, 3.135, 1.709], [2.128, 6.667, 1.545], [2.054, 10.444, 7.701], [3.086, 7.014, 0.072], [0.981, 6.991, 8.697], [4.283, 7.778, 3.157], [4.825, 2.51, 7.876], [1.643, 0.62, 9.166], [4.818, 10.3, 8.777], [6.498, 6.215, 6.881], [3.214, 3.415, 10.052], [6.873, 3.651, 4.324], [6.18, 2.842, 6.851], [1.042, 5.062, 6.606], [8.179, 3.961, 7.887], [8.922, 5.37, 3.043], [5.415, 5.452, 8.349], [5.799, 4.525, 10.014], [7.201, 3.459, 9.94], [5.409, 1.28, 0.728], [8.522, 2.864, 4.48], [8.094, 1.483, 1.898], [3.766, 10.766, 7.419], [3.315, 6.285, 2.822], [6.564, 4.498, 7.058], [9.026, 2.534, 2.771], [2.551, 7.072, 7.895], [3.772, 9.644, 10.04], [4.579, 1.054, 5.171], [0.461, 10.231, 9.835], [3.203, 2.728, 6.995], [6.02, 3.695, 8.479], [3.725, 9.052, 2.084]], "H": [[10.242, 9.851, 9.373], [0.655, 7.615, 6.184], [7.761, 10.608, 3.636], [2.327, 2.602, 10.37], [5.874, 6.706, 6.001], [5.972, 8.062, 8.493], [9.409, 6.454, 2.994], [10.072, 4.07, 1.035], [7.364, 10.312, 0.47], [8.793, 2.11, 5.358], [0.412, 7.879, 9.221], [8.576, 7.271, 10.083], [0.066, 3.88, 3.966], [2.734, 3.089, 4.469], [0.456, 3.118, 8.307], [3.443, 8.154, 7.749], [3.257, 6.149, 5.581], [3.11, 5.457, 3.653], [1.755, 8.22, 3.649], [2.439, 3.517, 1.71], [4.765, 7.981, 4.233], [1.068, 6.133, 1.48], [8.726, 2.951, 7.617], [8.523, 7.832, 7.203], [0.597, 4.602, 5.611], [6.313, 8.624, 1.671], [0.348, 5.22, 10.517], [4.938, 4.711, 5.383], [4.212, 10.787, 6.172], [5.93, 9.929, 8.629], [0.668, 1.371, 0.861], [7.03, 2.024, 6.75], [1.26, 10.082, 6.904]]}}, "structure_relaxed_by_dft": {"cubic_cell_side_angstrom": 10.803, "positions_angstrom": {"B": [[2.99, 1.487, 9.658], [5.625, 1.042, 3.597], [7.775, 4.856, 1.593], [0.894, 5.447, 9.51], [6.659, 2.5, 0.476], [4.414, 0.544, 10.23], [7.156, 0.542, 3.036], [2.505, 6.025, 6.525], [4.264, 1.155, 8.553], [4.085, 8.418, 0.46], [4.938, 6.882, 0.368], [3.273, 9.309, 8.403], [2.389, 4.651, 9.043], [2.446, 8.277, 1.191], [8.035, 5.373, 6.469], [5.649, 0.288, 2.114], [2.456, 6.402, 9.458], [7.457, 5.385, 3.436], [2.395, 4.382, 7.279], [3.803, 4.01, 8.23], [9.792, 3.96, 3.691], [1.601, 9.561, 0.39], [0.883, 4.245, 8.191], [2.656, 7.69, 2.873], [7.353, 2.4, 3.323], [3.385, 3.879, 1.137], [5.656, 3.896, 5.454], [2.743, 0.106, 10.619], [4.16, 10.485, 2.701], [4.519, 4.172, 0.162], [5.322, 8.016, 1.687], [7.092, 0.738, 1.113], [1.115, 0.453, 0.384], [0.982, 6.852, 6.974], [6.417, 3.506, 2.206], [5.066, 6.311, 2.102], [10.76, 5.711, 8.01], [2.087, 9.734, 9.511], [5.028, 2.978, 1.332], [3.458, 5.711, 8.051], [6.202, 5.199, 2.54], [3.269, 2.101, 5.165], [6.04, 6.348, 9.913], [4.593, 2.476, 6.103], [7.943, 6.895, 7.457], [8.268, 4.763, 9.337], [8.435, 4.801, 4.712], [6.368, 7.052, 8.367], [7.889, 6.549, 9.355], [3.825, 1.107, 3.621], [4.612, 1.659, 2.247], [2.573, 1.292, 7.939], [9.348, 4.07, 1.919], [3.771, 5.684, 1.12], [7.31, 5.19, 10.67], [9.003, 5.598, 8.049], [7.938, 3.004, 1.676], [2.232, 6.537, 1.588], [1.937, 10.403, 7.856], [3.122, 6.959, 0.105], [0.945, 7.032, 8.748], [4.442, 7.576, 3.178], [4.798, 2.579, 7.898], [1.586, 0.567, 9.33], [4.773, 10.31, 8.774], [6.492, 6.266, 6.76], [3.256, 3.578, 10.022], [6.814, 3.87, 4.217], [6.118, 2.869, 6.787], [0.944, 5.116, 6.623], [8.114, 4.026, 7.766], [9.101, 5.43, 3.029], [5.4, 5.473, 8.274], [5.774, 4.647, 9.946], [7.078, 3.576, 9.944], [5.433, 1.233, 0.644], [8.46, 3.035, 4.497], [8.353, 1.372, 2.227], [3.633, 10.709, 7.456], [3.47, 6.1, 2.828], [6.53, 4.545, 6.963], [9.141, 2.565, 2.884], [2.487, 7.164, 7.887], [3.871, 9.6, 10.105], [4.723, 1.3, 4.969], [0.438, 10.19, 10.072], [3.098, 2.749, 7.016], [6.12, 3.751, 8.409], [3.814, 8.89, 2.185]], "H": [[10.196, 9.85, 9.632], [0.484, 7.647, 6.245], [7.683, 10.484, 3.677], [2.527, 2.537, 10.24], [5.895, 6.776, 5.872], [5.873, 8.116, 8.273], [9.612, 6.487, 2.842], [10.19, 4.072, 1.081], [7.683, 0.028, 0.355], [8.669, 2.333, 5.429], [0.372, 7.926, 9.253], [8.519, 7.363, 9.955], [0.129, 3.864, 3.992], [2.092, 2.155, 4.961], [0.406, 3.162, 8.32], [3.348, 8.193, 7.684], [3.083, 6.225, 5.516], [3.271, 5.253, 3.644], [1.899, 7.954, 3.755], [2.384, 3.438, 1.58], [4.912, 7.76, 4.258], [1.187, 5.973, 1.579], [8.668, 3.005, 7.55], [8.434, 7.919, 7.106], [0.477, 4.658, 5.646], [6.401, 8.534, 1.733], [0.377, 5.223, 10.548], [4.775, 4.7, 5.386], [4.002, 10.597, 6.323], [5.883, 9.987, 8.52], [0.741, 1.337, 1.082], [6.95, 2.04, 6.667], [1.114, 9.996, 7.105]]}}, "run_times": ["melt and quenches on learned NEPs in LAMMPS, and an anneal on PET-MAD-S 1.6, 6 runs (122 atoms): 5,462 to 7,331 s each on 4 vCPUs (AMD EPYC).", "r²SCAN+rVV10 relaxation in VASP, 3 runs (122 atoms): 721 to 1,411 s each on 16 vCPUs (AMD EPYC, Intel Xeon).", "r²SCAN response to a field in VASP, 3 runs (122 atoms): 459 to 1,685 s each on 16 vCPUs (AMD EPYC, Intel Xeon).", "r²SCAN response to a field in VASP (again, by damped steps, as the Born charges had missed their sum rule), 3 runs (122 atoms): 1,265 to 2,223 s each on 16 vCPUs (AMD EPYC, Intel Xeon).", "r²SCAN+rVV10 force constants in VASP, 2 runs (122 atoms): 764 to 946 s each on 16 vCPUs (AMD EPYC).", "r²SCAN+rVV10 elastic constants in VASP, 3 runs (122 atoms): 873 to 2,315 s each on 16 vCPUs (AMD EPYC, Intel Xeon).", "HSE06 levels in VASP, 3 runs (122 atoms): 57 to 78 s each on 16 vCPUs (AMD EPYC, Intel Xeon).", "r²SCAN optical spectrum in VASP, 3 runs (122 atoms): 273 to 320 s each on 16 vCPUs (AMD EPYC, Intel Xeon).", "r²SCAN+rVV10 force constants in VASP, with no result: 449 s on 16 vCPUs (AMD EPYC)."]}